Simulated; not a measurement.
{"formula": "Pd3Au3Al2", "space_group": "P-62m", "property": "Bader charges", "method": {"name": "r²SCAN, with Bader's analysis of the density", "program": "our DFT code", "known_error": "In our tests on over 100 crystals, our DFT code's and VASP's mean charges of an element differed by 0.01 e in the median, and by about 0.3 e at most, in perchlorates, where our DFT code's match a calculation with all the electrons."}, "notes": ["A Bader charge is not an oxidation state: in a salt it's usually smaller, and in an alloy it also counts how the atoms share the space.", "Our own script averages the atoms' charges, and gives any maximum of the density on a bond between two like atoms of a non-metal or metalloid to those atoms.", "Electrons between the atoms, as in an electride, count as an atom's unless the density has a maximum there.", "The values leave out spin–orbit coupling."], "structure": {"cell": {"a": 6.964, "c": 2.989}, "sites": [["Pd", "3f", 0.4001, 0, 0], ["Au", "3g", 0.7596, 0, 0.5], ["Al", "2d", "1/3", "2/3", 0.5]], "relaxed_in": "r²SCAN", "starting_structure": "a calculated one from the Alexandria database"}, "values": {"mean_charges_e": {"Pd": -0.78, "Au": -0.45, "Al": 1.85}, "mean_basin_volumes_Å3": {"Pd": 18.2, "Au": 19.4, "Al": 6.4}}, "ground_state": {"method": "r²SCAN", "program": "our DFT code", "energy_above_hull_meV_per_atom": 51, "magnetic_order": "none"}, "run_times": {"this_property": ["Our DFT code, r²SCAN single point with Bader charges (8 atoms, 784 k-points): 43 s on 4 vCPUs (AMD EPYC)."]}}